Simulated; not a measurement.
{"formula": "C7H5BrO2", "space_group": "C2/c", "property": "band gap", "method": {"name": "HSE06, without phonons or spin–orbit coupling, but for the values that name the coupling", "program": "dft", "known_error": "In our tests on crystals of molecules or rare-gas atoms, HSE06's gap was 2 to 4.6 eV narrower than our G₀W₀'s and 3.8 narrower than one measured band gap, though 0.3 above one edge of absorption."}, "values": {"band_gap_eV": 4.13, "gap_type": "direct", "valence_top_at": "Γ", "conduction_bottom_at": "Γ", "least_direct_gap_eV": 4.13, "band_gap_with_spin_orbit_eV": 4.12}, "structure": {"cell": {"a": 14.667, "b": 3.89, "c": 22.559, "beta": 96.64}, "sites": [["C", "8f", 0.1035, 0.1035, 0.0561], ["C", "8f", 0.1453, 0.289, 0.8918], ["C", "8f", 0.1464, 0.1137, 0.8383], ["C", "8f", 0.1876, 0.1952, 0.0956], ["C", "8f", 0.1886, 0.3678, 0.1503], ["C", "8f", 0.2275, 0.3833, 0.9241], ["C", "8f", 0.2292, 0.0381, 0.817], ["H", "8f", 0.059, 0.1571, 0.4867], ["H", "8f", 0.0807, 0.3533, 0.9079], ["H", "8f", 0.0829, 0.0324, 0.8127], ["H", "8f", 0.2273, 0.4804, 0.4658], ["H", "8f", 0.23, 0.0971, 0.2752], ["O", "8f", 0.0276, 0.2312, 0.06], ["O", "8f", 0.1176, 0.1209, 0.5144], ["Br", "8f", 0.0806, 0.4806, 0.1853]], "relaxed_in": "r²SCAN+rVV10", "starting_structure": "a measured one from the Crystallography Open Database"}, "ground_state": {"method": "r²SCAN+rVV10", "program": "dft", "energy_above_hull_meV_per_atom": 227, "band_gap_eV": 3.37, "magnetic_order": "none"}, "notes_on_the_results": {"notes": ["The gap with spin–orbit coupling is HSE06's, less the 0.01 eV that the coupling takes from the gap in r²SCAN on this structure."]}, "run_times": {"this_property": ["HSE06 single point with band energies (60 atoms, 12 k-points, bands at 4 k-points): 47 s on 16 vCPUs (Intel Xeon).", "r²SCAN single point, 2 runs (60 atoms): 8 s (20 k-points) and 30 s (80 k-points) on 16 vCPUs (Intel Xeon).", "r²SCAN single point with band energies, 2 runs (60 atoms, 20 k-points): 17 s (bands at 27 k-points) and 18 s (bands at 54 k-points) on 16 vCPUs (Intel Xeon).", "r²SCAN+SOC single point with band energies (60 atoms, 20 k-points, with a search for the band edges over many further k-points): 39 s on 16 vCPUs (Intel Xeon).", "Together these used 42 vCPU-minutes.", "Of these, the runs added for a study of the band edges with spin–orbit coupling (methods run: r²SCAN, r²SCAN+SOC) used 30 vCPU-minutes.", "A calculation may also rest on runs that weren't added for it."]}}